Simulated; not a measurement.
{"formula": "BaFeO3", "space_group": "P6_3/mmc", "property": "plasma frequency and Fermi velocity", "method": {"name": "r²SCAN+U (U = 2.5 eV on Fe)", "program": "The DFT code and BoltzTraP2 26.3.1", "known_error": "In our tests on 28 metals, its plasma frequencies missed the measured ones by 13% in the median and were mostly too high, most of all in the magnets Fe and FeSn, at 1.7 and 2.6 times the measured."}, "notes": ["BoltzTraP2 interpolated the bands from 1887 irreducible k-points. The sums over the Fermi surface are at 300 K, without spin–orbit coupling. The plasma frequency is Drude's, unscreened. All electrons are taken to have one mean free path λ, which isn't calculated. Correlations that make electrons heavier are left out.", "These figures depend on the U, and this method can leave a real Mott insulator metallic.", "These are the figures of the magnetic order that is given, and can change much with that order.", "The remaining notes are on the crystal's structure and ground state.", "A crystal with this formula and space group has been made, but this one began from another, predicted structure, and needn't have the same arrangement of atoms.", "r²SCAN+U can choose the wrong magnetic order, or give one to a crystal that really has none."], "caution": "Some of these results are doubtful; see the notes after them.", "values": {"plasma_frequency_eV": 0.43, "rms_fermi_velocity_1e5_m_per_s": 1.37, "resistivity_times_mean_free_path_1e-16_ohm_m2": 383, "lowest_plasma_frequency_eV": 0.11, "highest_plasma_frequency_eV": 0.52, "resistivity_times_mean_free_path_along_best_axis_1e-16_ohm_m2": 264, "resistivity_times_mean_free_path_along_worst_axis_1e-16_ohm_m2": null}, "structure": {"cell": {"a": 5.684, "c": 9.342}, "sites": [["Ba", "2a", 0, 0, 0], ["Ba", "2c", "1/3", "2/3", 0.25], ["Fe", "4f", "1/3", "2/3", 0.6122], ["O", "6g", 0.5, 0, 0], ["O", "6h", 0.816, 0.632, 0.25]], "relaxed_in": "r²SCAN+U (U = 2.5 eV on Fe)", "starting_structure": "a calculated one from the Alexandria database"}, "ground_state": {"method": "r²SCAN+U", "program": "dft", "energy_above_hull_meV_per_atom": 28, "magnetic_order": "antiferromagnetic"}, "notes_on_the_results": {"notes": ["The plasma frequency is 0.52 eV in the ab plane and 0.11 along c, with a root mean square of 0.43. On their own k-mesh, these sums have 0.050 states per eV and atom at the Fermi level.", "The resistivity times λ is 264 × 10⁻¹⁶ Ω m² in the ab plane and 3800 along c, with a harmonic mean of 383. A product of over 999 isn't given as a value, since it is only rough, and the k-mesh's noise can make it far too low.", "A plasma frequency under 0.2 eV may be mostly the k-mesh's noise.", "In this method it has few carriers, whose number rests on a slight overlap of the bands, so these figures are only rough.", "The remaining notes are on the crystal's structure and ground state.", "The crystal lies 28 meV per atom above another structure of this formula, in space group R3m.", "The crystal comes out as a metal with its U, which suits insulators: a U favours moments, and an order of charges or orbitals that would open a gap can be missed."]}, "run_times": {"this_property": ["r²SCAN+U single point with band energies, 13 runs (20 atoms, 196 k-points, spin-polarised): from 23 s (bands at 40 k-points) to 1.8 min (bands at 320 k-points) on 16 vCPUs (Intel Xeon), summing to 15 min.", "BoltzTraP2, band interpolation and Boltzmann transport, 5 runs (20 atoms, 6 bands): from 3 s (112 irreducible k-points) to 24 s (1,887 irreducible k-points) on 4 vCPUs (Intel Xeon), summing to 39 s.", "Together these used 4.2 vCPU-hours."]}}